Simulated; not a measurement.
{"material": "amorphous Ge₁₃Se₅₁Te₃₆", "nominal_atomic_percent": {"Ge": 13.0, "Se": 51.0, "Te": 36.0}, "how_its_cells_were_made": "A learned potential (a NEP) cooled 6 melts of about 100 atoms (starting temperature 1200 K) at 0.7 K/ps, under 0.3 GPa, and another, PET-MAD, annealed them. VASP, in r²SCAN+rVV10 without spin, then relaxed each glass's atoms and volume at 0 K. The melts were cooled under a load, which was chosen to bring six trial glasses near their measured densities. So fast a quench leaves more disorder than a real glass has, and the composition may really crystallise or unmix.", "cell": "Number 5 of 6. One cell's values scatter about the glass's.", "atoms_in_the_cell": {"Ge": 13, "Se": 51, "Te": 36}, "structure": {"method": "A learned potential's quench, last relaxed in r²SCAN+rVV10 by our DFT code.", "cubic_cell_side_angstrom": 14.887, "positions_angstrom": {"Ge": [[7.45, 9.53, 5.52], [1.95, 11.97, 0.1], [8.32, 3.18, 6.14], [3.54, 1.65, 8.72], [6.51, 0.82, 8.44], [0.87, 9.02, 13.18], [2.96, 12.27, 7.18], [11.77, 0.5, 3.76], [12.2, 9.2, 10.43], [10.56, 9.31, 7.22], [5.98, 12.09, 7.82], [4.56, 4.04, 13.71], [1.48, 5.71, 14.31]], "Se": [[0.15, 10.41, 0.07], [12.67, 11.44, 9.71], [10.6, 12.13, 10.52], [6.4, 4.6, 6.17], [9.22, 7.96, 5.79], [5.31, 1.5, 10.37], [10.02, 11.59, 7.07], [5.74, 8.24, 4.41], [11.86, 2.0, 8.29], [10.48, 4.12, 5.86], [11.25, 6.19, 0.57], [13.62, 7.37, 9.88], [12.83, 9.14, 6.53], [14.75, 1.15, 0.6], [10.12, 8.55, 9.43], [3.98, 10.84, 0.59], [7.66, 13.63, 8.45], [7.17, 6.91, 9.57], [6.18, 5.4, 12.68], [8.1, 1.54, 4.47], [11.91, 0.63, 10.18], [2.44, 4.32, 12.62], [1.79, 0.11, 9.29], [4.9, 12.67, 5.79], [4.13, 12.31, 9.28], [0.6, 4.42, 1.21], [13.82, 3.31, 14.87], [10.21, 14.56, 13.32], [8.54, 2.06, 8.27], [4.75, 4.75, 1.11], [0.48, 10.27, 11.2], [13.86, 0.08, 4.69], [3.19, 8.51, 13.01], [6.93, 9.93, 7.85], [14.87, 13.83, 12.12], [4.71, 1.65, 13.7], [1.28, 13.43, 1.82], [2.8, 4.42, 3.95], [8.18, 11.61, 4.53], [12.15, 11.72, 3.43], [2.27, 9.54, 9.92], [14.56, 6.95, 13.37], [1.37, 14.1, 7.18], [11.87, 9.2, 12.72], [11.67, 2.71, 2.93], [2.77, 0.71, 4.22], [4.86, 1.17, 6.8], [4.06, 7.47, 8.03], [1.97, 10.29, 6.41], [8.13, 4.75, 9.53], [2.65, 3.81, 8.18]], "Te": [[8.15, 9.08, 12.38], [3.38, 0.52, 1.75], [0.25, 7.66, 3.73], [4.81, 6.27, 10.26], [6.3, 12.85, 13.55], [9.17, 4.68, 0.51], [1.61, 11.61, 4.13], [7.9, 14.78, 12.29], [6.98, 1.46, 0.03], [6.09, 10.76, 11.76], [7.34, 11.53, 2.13], [9.12, 9.52, 1.32], [2.38, 13.42, 12.86], [14.1, 2.12, 7.07], [12.15, 12.58, 5.84], [9.06, 4.39, 12.06], [5.51, 2.55, 2.28], [13.22, 6.7, 7.3], [10.33, 2.17, 0.78], [4.28, 11.31, 3.16], [7.41, 7.91, 14.76], [10.63, 5.57, 8.04], [1.0, 2.51, 4.24], [3.19, 7.39, 0.42], [11.81, 4.55, 11.67], [1.98, 6.34, 5.38], [13.12, 5.8, 4.19], [6.78, 5.96, 4.02], [13.06, 2.13, 11.93], [9.87, 14.77, 5.44], [11.05, 7.18, 2.92], [0.31, 3.76, 9.16], [11.15, 13.56, 1.91], [10.93, 11.9, 13.05], [1.66, 7.23, 8.89], [13.46, 14.21, 14.33]]}}, "density": {"method": "The volume that VASP's r²SCAN+rVV10 gave after the learned potential's quench.", "known_error": "It was about 4% under the measured density in 32 chalcogenide glasses and films.", "g_per_cm3": 4.81}, "thermal_conductivity": {"method": "Calculated by the harmonic theory of Allen and Feldman, in r²SCAN+rVV10 without spin, by our plane-wave PAW DFT code. That relaxed the cell's atoms again at its volume, to 0.003 eV/Å, and found its force constants by perturbation theory, at 300 eV and Γ. They were interpolated to 4×4×4 wavevectors. The long-ranged forces of the Born charges are left out in this cell, where the filled and empty levels at that k-point, which may be a defect's, lie within 0.5 eV, and the levels there are smeared by 0.05 eV. A mode's diffusivity sums its couplings to the others by the heat flux, and we gave that sum's delta function a Gaussian's standard deviation of 0.31 meV, which is four spacings of the lower half of the modes. The modes have Bose–Einstein statistics, and the structure is frozen at every temperature. Anharmonicity, the long free paths of sound waves, any electrons' heat and a film's interfaces are left out.", "known_error": "It usually reads low, and it failed its check on changes. For about 35 chalcogenide glasses and films at room temperature, it gave a median of about 0.75 of the measured value, and 0.6 to 1.15 for eight in ten. Most bulk selenides read about 0.7, as did Ge₂Sb₂Te₅, the best-measured film, while one laboratory's films and two Te-rich glasses mostly read high. It followed the changes among bulk Ge–Ga–Se glasses, but among like tellurides it did worse than assuming none. Other temperatures are unchecked, and many such glasses soften or crystallise below 600 K.", "cautions": ["Some of these results are doubtful; see the notes after them."], "at_300_k_w_per_m_k": 0.124, "along_x_y_and_z_at_300_k_w_per_m_k": [0.119, 0.132, 0.12], "by_temperature_w_per_m_k": {"100 K": 0.117, "150 K": 0.121, "200 K": 0.123, "250 K": 0.123, "300 K": 0.124, "400 K": 0.124, "500 K": 0.125, "600 K": 0.125}, "notes_on_the_results": {"cautions": ["In this cell, some interpolated modes away from Γ are imaginary, and are left out."]}}, "run_times": ["r²SCAN+rVV10 relaxation, perturbation theory and Allen–Feldman sums in our DFT code (100 atoms): 2,955 s on 16 vCPUs (AMD EPYC)."]}